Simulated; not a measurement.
{"formula": "TiVO4", "space_group": "Pmn2_1", "property": "infrared spectrum", "method": {"name": "r²SCAN+U (U = 1.4 eV on Ti and 1 eV on V), from the harmonic vibrations at Γ and the Born charges, with those charges from Berry phases, and with the electronic permittivity in HSE06", "program": "dft", "known_error": "In our tests of r²SCAN on 200 measured infrared and Raman lines of 41 crystals, half of the frequencies were within 1.6% and nine in ten within 7%, soft ones worst, but no intensity was compared with a measurement; none of those tests was on a magnet."}, "notes": ["In our tests HSE06's electronic permittivity was 5% below the measured one in MnO, and 7 to 25% below PBEsol+U's in four oxides.", "By symmetry, the optical modes are 6A2, seen in Raman spectra alone; and 11A1 + 5B1 + 11B2, seen in both Raman and infrared spectra.", "Only a few kinds of bond are examined in naming a mode's motion, so it may also stretch others.", "The lines are at their harmonic, transverse frequencies. Stability away from Γ wasn't calculated. Intensities are areas, averaged over directions and for a mole of the formula as it's written. A relative one has the largest as 100, and is null where symmetry forbids the line. Brackets give the direction of the field that is absorbed. Only the main shares of the kinetic energy are given.", "The remaining notes are on the crystal's structure and ground state.", "r²SCAN+U can choose the wrong magnetic order, or give one to a crystal that really has none.", "A U can give moments to a compound with one d electron that really has none, as it does the metal SrVO₃, and VO₂, whose ions really pair."], "caution": "The crystal's structure or ground state is in some doubt; see the notes after the results.", "values": {"infrared_active_lines": 27, "strongest_line_cm-1": 501, "its_intensity_km_per_mol": 2930, "total_intensity_km_per_mol": 11140, "highest_polar_longitudinal_frequency_cm-1": 935, "lines": [{"frequency_cm-1": 67, "symmetry": "A2", "relative_intensity": null, "raman_active": true, "kinetic_energy": "Ti 39%, O 37%, V 24%"}, {"frequency_cm-1": 102, "symmetry": "A1 (∥ c)", "relative_intensity": 0, "raman_active": true, "kinetic_energy": "V 37%, Ti 34%, O 29%"}, {"frequency_cm-1": 169, "symmetry": "A1 (∥ c)", "relative_intensity": 0, "raman_active": true, "kinetic_energy": "Ti 53%, V 25%, O 22%"}, {"frequency_cm-1": 174, "symmetry": "B1 (∥ a)", "relative_intensity": 6, "raman_active": true, "kinetic_energy": "Ti 55%, V 29%, O 15%"}, {"frequency_cm-1": 180, "symmetry": "A2", "relative_intensity": null, "raman_active": true, "kinetic_energy": "Ti 42%, V 38%, O 20%"}, {"frequency_cm-1": 184, "symmetry": "B2 (∥ b)", "relative_intensity": 4, "raman_active": true, "kinetic_energy": "Ti 51%, V 38%"}, {"frequency_cm-1": 216, "symmetry": "B2 (∥ b)", "relative_intensity": 1, "raman_active": true, "kinetic_energy": "O 79%"}, {"frequency_cm-1": 217, "symmetry": "A2", "relative_intensity": null, "raman_active": true, "kinetic_energy": "O 73%, V 16%"}, {"frequency_cm-1": 219, "symmetry": "A1 (∥ c)", "relative_intensity": 1, "raman_active": true, "kinetic_energy": "O 83%"}, {"frequency_cm-1": 221, "symmetry": "B1 (∥ a)", "relative_intensity": 0, "raman_active": true, "kinetic_energy": "O 89%"}, {"frequency_cm-1": 229, "symmetry": "B2 (∥ b)", "relative_intensity": 12, "raman_active": true, "kinetic_energy": "O 43%, V 36%, Ti 21%"}, {"frequency_cm-1": 253, "symmetry": "B2 (∥ b)", "relative_intensity": 0, "raman_active": true, "kinetic_energy": "O 45%, Ti 44%"}, {"frequency_cm-1": 294, "symmetry": "A1 (∥ c)", "relative_intensity": 24, "raman_active": true, "kinetic_energy": "O 70%, Ti 26%"}, {"frequency_cm-1": 307, "symmetry": "A2", "relative_intensity": null, "raman_active": true, "kinetic_energy": "O 82%"}, {"frequency_cm-1": 309, "symmetry": "B1 (∥ a)", "relative_intensity": 42, "raman_active": true, "kinetic_energy": "O 65%, V 30%"}, {"frequency_cm-1": 323, "symmetry": "B2 (∥ b)", "relative_intensity": 31, "raman_active": true, "kinetic_energy": "O 72%, V 24%"}, {"frequency_cm-1": 343, "symmetry": "A1 (∥ c)", "relative_intensity": 13, "raman_active": true, "kinetic_energy": "O 66%, Ti 25%"}, {"frequency_cm-1": 401, "symmetry": "A1 (∥ c)", "relative_intensity": 20, "raman_active": true, "kinetic_energy": "V 58%, O 34%", "motion": "stretches V–O"}, {"frequency_cm-1": 435, "symmetry": "B2 (∥ b)", "relative_intensity": 2, "raman_active": true, "kinetic_energy": "O 93%"}, {"frequency_cm-1": 445, "symmetry": "A2", "relative_intensity": null, "raman_active": true, "kinetic_energy": "O 89%", "motion": "stretches V–O"}, {"frequency_cm-1": 451, "symmetry": "B1 (∥ a)", "relative_intensity": 78, "raman_active": true, "kinetic_energy": "O 92%", "motion": "stretches V–O"}, {"frequency_cm-1": 467, "symmetry": "A1 (∥ c)", "relative_intensity": 10, "raman_active": true, "kinetic_energy": "O 92%", "motion": "stretches V–O"}, {"frequency_cm-1": 501, "symmetry": "B2 (∥ b)", "relative_intensity": 100, "raman_active": true, "kinetic_energy": "O 92%"}, {"frequency_cm-1": 515, "symmetry": "A1 (∥ c)", "relative_intensity": 3, "raman_active": true, "kinetic_energy": "O 88%"}, {"frequency_cm-1": 538, "symmetry": "B2 (∥ b)", "relative_intensity": 0, "raman_active": true, "kinetic_energy": "O 92%", "motion": "stretches V–O"}, {"frequency_cm-1": 546, "symmetry": "A1 (∥ c)", "relative_intensity": 0, "raman_active": true, "kinetic_energy": "O 91%", "motion": "stretches V–O"}, {"frequency_cm-1": 582, "symmetry": "A1 (∥ c)", "relative_intensity": 16, "raman_active": true, "kinetic_energy": "O 93%"}, {"frequency_cm-1": 583, "symmetry": "B2 (∥ b)", "relative_intensity": 0, "raman_active": true, "kinetic_energy": "O 71%, V 16%", "motion": "stretches V–O"}, {"frequency_cm-1": 626, "symmetry": "B1 (∥ a)", "relative_intensity": 0, "raman_active": true, "kinetic_energy": "O 99%", "motion": "stretches V–O"}, {"frequency_cm-1": 628, "symmetry": "A2", "relative_intensity": null, "raman_active": true, "kinetic_energy": "O 99%", "motion": "stretches V–O"}, {"frequency_cm-1": 688, "symmetry": "B2 (∥ b)", "relative_intensity": 3, "raman_active": true, "kinetic_energy": "O 87%", "motion": "stretches V–O"}, {"frequency_cm-1": 700, "symmetry": "A1 (∥ c)", "relative_intensity": 0, "raman_active": true, "kinetic_energy": "O 93%", "motion": "stretches V–O"}, {"frequency_cm-1": 727, "symmetry": "B2 (∥ b)", "relative_intensity": 10, "raman_active": true, "kinetic_energy": "O 76%, V 16%", "motion": "stretches V–O"}]}, "structure": {"cell": {"a": 3.829, "b": 3.695, "c": 9.579}, "sites": [["Ti", "2a", 0, 0.2391, 0], ["V", "2a", 0, 0.7019, 0.263], ["O", "2a", 0, 0.2452, 0.2231], ["O", "2a", 0, 0.2488, 0.8012], ["O", "2a", 0, 0.7435, 0.0525], ["O", "2a", 0, 0.7502, 0.4612]], "relaxed_in": "r²SCAN+U (U = 1.4 eV on Ti and 1 eV on V)", "starting_structure": "a calculated one from the Alexandria database"}, "ground_state": {"method": "r²SCAN+U", "program": "dft", "energy_above_hull_meV_per_atom": 28, "magnetic_order": "ferromagnetic", "kind_of_order_is_decided_in_this_method": false}, "notes_on_the_results": {"notes": ["The Born charges, as means over directions and each element's atoms, are 5.87 for Ti, 5.15 for V and −2.75 for O. A line's dipole needn't follow from the mean Born charges, since their principal values run from −5.39 to −0.92 for O.", "The remaining notes are on the crystal's structure and ground state.", "Another structure of this formula, one from Alexandria in space group C2/m, lies 23 meV per atom below the crystal.", "The magnetic order is undecided, since the lowest states are too close to rank with confidence.", "The gap depends on the order: in r²SCAN+U and on the same k-points, another state, with opposed spins and no net moment, has a gap that is 0.06 eV wider."]}, "run_times": {"this_property": ["r²SCAN+U finite-difference Γ-point phonons with their ground state (12 atoms, 168 k-points, spin-polarised): 8.0 min on 16 vCPUs (AMD EPYC).", "r²SCAN+U single point with Berry-phase polarisation, 25 runs (12 atoms, 400 k-points, spin-polarised): 55 s to 1.9 min each on 16 vCPUs (AMD EPYC), summing to 34 min.", "HSE06 single point (12 atoms, 60 k-points, spin-polarised): 3.0 min on 16 vCPUs (AMD EPYC).", "HSE06 DFPT permittivity and Born charges with their ground state (12 atoms, 60 k-points, spin-polarised): 15 min on 32 vCPUs (AMD EPYC).", "Together these used 20 vCPU-hours."]}}